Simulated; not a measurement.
{"step": "SiH2F2* → SiH2F* + F*", "face": "Ir(111)", "about": "Part of a network of reactions for the thermal atomic layer deposition of Ir on itself. The slab was cut from the crystal at rev-vdW-DF2's lattice (a = 3.859 Å), and is 11.1 Å thick, with its lowest 67% of atoms held. In rev-vdW-DF2's tests of this slab with Cl, CO and an adatom, a finer k-mesh than the energies' moved an energy of adsorption by up to 0.02 eV (1.0%), a wider cell (where the site was the same) by 0.05 eV (2.3%), and more held layers by 0.06 eV (2.9%), where the percentages are of those energies' mean size.", "method": "Plane-wave PAW DFT in our DFT code. rev-vdW-DF2 made the structures and vibrations, from starts that learned potentials proposed, and r²SCAN+rVV10, optB88-vdW and RPBE are single points on those structures. optB88-vdW is close kin to rev-vdW-DF2, so their agreement shows little, and RPBE has no dispersion, so it binds large fragments too weakly. A star marks what is adsorbed. Each fragment is alone in its cell on a clean face, where a film that grows is crowded and rough. Energies are electronic, with no zero-point energy unless they say so. The slab is Ir96, with its lowest 64 atoms held, in a cell of 1.03 nm² by 30 Å, with a dipole correction. Its k-mesh is 2×2 shifted for structures and 3×3 shifted for energies, which are extrapolated from a Gaussian smearing of 0.2 eV. Each energy had a search for lower electronic states. rev-vdW-DF2's also tested for a magnet, and the other methods have spin only where it found one. Wavenumbers are with the slab held still, so by the reduced mass the stretch of a bond to one of its atoms is too low, by up to about half where that atom is much the lighter. Reactants and products are each at their lowest found, and apart, from runs that aren't among those timed here. For a metal complex that any cycle doses, a whole silane, H2, O2, O3 and N2O, that is only among the forms in which it lands from the gas. Free molecules and solids were relaxed in rev-vdW-DF2 too, in cells and meshes of their own, and each method has one cutoff for them and the slab. Atoms count as bonded within 1.22 times the sum of their covalent radii plus 0.1 Å, and hollows of different stacking aren't told apart.", "search": "The learned potential PET-MAD began 36 scans and 80 guesses with the bonds half made, and refined the lowest. Another learned potential climbed from 32 copies of the lowest tops. DFT tried 2 of the lowest paths, and a lower one may exist. Moves between sites and conformers are taken to be faster than the step. One calculator jumped between all these structures, which is the likely cause of any warning on its trajectory's energy.", "known_errors": ["Against 15 barriers of small molecules on Ru, Rh, Ir and NiAl, derived from measurements (three are those of functionals that match molecular beams, one of them RPBE), the mean absolute error was 0.41 eV (46% of the mean size) in rev-vdW-DF2, 0.50 (55%) in r²SCAN+rVV10, 0.35 (39%) in optB88-vdW and 0.16 (18%) in RPBE. On average rev-vdW-DF2 put the 7 from the gas 0.56 eV (77%) too low, the 5 splittings on the surface 0.29 eV (31%) too low and the 3 recombinations 0.28 eV (22%) too high. In rev-vdW-DF2, 29 differences between them of over 0.2 eV (0.87 on average) were 58% off, and 86% had the right sign. So rev-vdW-DF2 missed our pass mark (0.2 eV and 25%, with differences under 50% off and 85% right in sign). RPBE met it. Trends between faces are barely tested. No measured case had a halogen, a precursor or a large ligand, or was on Mo or a silicide.", "A random 162 steps were searched again on PET-MAD alone, about three times as hard and from another seed. In rev-vdW-DF2 its top was over 0.1 eV lower (about 14% of a typical barrier) in 24, and that much higher in 11. Only 10 of the lower ones were converged saddles that lead to the products, and those were at most 0.5 eV lower.", "As a test of the program alone, VASP made r²SCAN+rVV10 single points on the same structures for 1099 steps of smaller fragments without spin. Its barriers differed from our DFT code's by a mean 0.004 eV (0.6% of their mean size), and by at most 0.03."], "outcome": "On the lowest proposed path DFT couldn't converge this step's saddle, so the barrier is only an estimate, which may be too high or too low. The top is no stationary point: DFT relaxed it with its reacting coordinates held where PET-MAD's path was highest, and with springs on any other bond within the adsorbate that was about to part. Its distances from the slab were held too, as a first relaxation slid away from that point or was otherwise unsound. ", "in_rev-vdW-DF2": {"apart": {"F*": "F to 1 Ir", "SiH2F*": "Si to 1 Ir"}, "at_the_top": {"bonds_to_the_slab_Å": "none, and the nearest contact is 2.94 Å", "own_bonds_Å": {"F1–Si2": 1.61, "Si2–H3": 1.48, "Si2–H4": 1.48, "Si2–F5": 1.6}, "bader_charge_e": -0.05, "bader_charges_e": {"F1": -0.87, "Si2": 2.99, "H3": -0.65, "H4": -0.65, "F5": -0.87}, "work_function_eV": {"clean": 5.75, "with_it": 5.09}, "largest_move_of_a_slab_atom_Å": 0.01, "wavenumbers_cm-1": "44i 10 21 30 79 91 293 678 705 813 857 916 950 2219 2235", "structure_Å": "F1 0.00 0.00 2.86; Si2 -1.24 -0.56 3.72; H3 -2.20 0.54 3.93; H4 -0.70 -1.18 4.95; F5 -1.95 -1.70 2.85"}}, "notes": ["SiH2F2* has no energy, as it relaxed to SiF2* + 2 H*."], "doubts": ["Some of these results are doubtful; see the notes after them."], "notes_on_the_results": {"doubts": ["On PET-MAD the molecule broke as it landed in 102 of 112 tries, so it probably also has a faster way to split than this one."]}, "run_times": ["a search for a fragment's poses with the learned potential PET-MAD (101 atoms): 1,362 s on 16 vCPUs (AMD EPYC).", "a search for a step's saddles with the learned potential PET-MAD (101 atoms): 4,944 s on 16 vCPUs (AMD EPYC).", "rev-vdW-DF2 search for a saddle and its ends in our DFT code, with the learned potential PET-MAD choosing the steps (101 atoms): 2,310 s on 16 vCPUs (AMD EPYC).", "rev-vdW-DF2 relaxation of a slab in our DFT code (96 atoms): 58 s on 16 vCPUs (AMD EPYC).", "rev-vdW-DF2 single point on a slab in our DFT code, with a search for lower electronic states, 3 runs (96 to 101 atoms): 37 to 746 s each on 16 vCPUs (AMD EPYC).", "r²SCAN+rVV10 single point on a slab in our DFT code, with a search for lower electronic states, 2 runs (96 to 101 atoms): 276 to 677 s each on 16 vCPUs (AMD EPYC, Intel Xeon).", "optB88-vdW single point on a slab in our DFT code, with a search for lower electronic states, 2 runs (96 to 101 atoms): 70 to 119 s each on 16 vCPUs (AMD EPYC).", "RPBE single point on a slab in our DFT code, with a search for lower electronic states, 2 runs (96 to 101 atoms): 52 to 69 s each on 16 vCPUs (AMD EPYC).", "searches for saddles and their ends with a learned potential, and not DFT (101 atoms): 16 s on one shared H100.", "rev-vdW-DF2 relaxation of a held top in our DFT code, with the learned potential PET-MAD choosing the steps (101 atoms): 103 s on 16 vCPUs (AMD EPYC).", "rev-vdW-DF2 force constants of an adsorbate by finite differences in our DFT code (101 atoms): 792 s on 16 vCPUs (AMD EPYC)."]}